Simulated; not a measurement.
{"formula": "ThOS", "space_group": "P4/nmm", "property": "effective masses", "method": {"name": "r²SCAN without spin–orbit coupling or phonons, as the bare bands' conductivity masses, averaged over each edge's carriers at 300 K", "program": "The DFT code and BoltzTraP2 26.3.1", "known_error": "We have no test on the bands of thorium, whose masses depend strongly on the functional."}, "notes": ["A carrier's mass is the harmonic mean over directions.", "The distance to the next band is the least at one k-point, among the states within 0.1 eV of the edge.", "In reality an actinide's 5f bands are much changed by spin–orbit coupling and by correlation, which are left out, so the figures for any edge that is made of them are only a rough guide.", "The remaining notes are on the crystal's structure and ground state.", "The gap in r²SCAN is typically 20 to 30% too narrow, by our tests.", "With spin–orbit coupling a gap in r²SCAN is usually too narrow, so it needn't be nearer the real one than the gap without."], "structure": {"origin_choice": 2, "cell": {"a": 3.977, "c": 6.772}, "sites": [["Th", "2c", 0.25, 0.25, 0.1995], ["O", "2a", 0.75, 0.25, 0], ["S", "2c", 0.25, 0.25, 0.6393]], "relaxed_in": "r²SCAN", "starting_structure": "a measured one from the Crystallography Open Database"}, "values": {"electron_mass_mₑ": 0.52, "electron_masses_by_direction_mₑ": {"in the ab plane": 0.42, "along c": 1.0}, "electron_density_of_states_mass_mₑ": 0.55, "effective_density_of_conduction_states_at_300_K_per_cm3": 1e+19, "conduction_bottom_at": "Γ", "distance_to_the_next_conduction_band_eV": 1.26, "hole_mass_mₑ": 0.85, "hole_masses_by_direction_mₑ": {"in the ab plane": 0.8, "along c": 0.98}, "hole_density_of_states_mass_mₑ": 1.4, "effective_density_of_valence_states_at_300_K_per_cm3": 4.1e+19, "valence_top_at": "Γ", "distance_to_the_next_valence_band_eV": 0.0}, "ground_state": {"method": "r²SCAN", "program": "dft", "energy_above_hull_meV_per_atom": 0, "magnetic_order": "none"}, "run_times": {"this_property": ["r²SCAN single point with band energies, 6 runs (6 atoms, 96 k-points): from 7 s (bands at 60 k-points) to 14 s (bands at 320 k-points) on 4 vCPUs (AMD EPYC), summing to 61 s.", "BoltzTraP2, band interpolation and Boltzmann transport (6 atoms, 4 bands, 440 irreducible k-points): 20 s on 4 vCPUs (Intel Xeon).", "Together these used 5.4 vCPU-minutes."]}}